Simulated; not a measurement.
{"formula": "Zn4OF6", "space_group": "P4_2/nmc", "property": "relaxed structure and formation energy", "method": {"name": "r²SCAN", "program": "dft", "known_error": "On oxides and halides in our tests, it missed measured formation enthalpies by 0.07 eV per atom and volumes by 1% on average. Its competing phases and elements may have used any of our builds. Put on one zero, their energies agreed within 0.13 meV per atom in nine of ten, but about one magnetic run in fifty ended in another state."}, "notes": ["A learned potential took the relaxation's first steps, and DFT finished it. No distortion of lower symmetry was looked for, except any that an order of spins or orbitals brings, so the crystal may be unstable against one.", "The hull is built from a list of measured and predicted phases of these elements, in the same method. Most of those were relaxed by a learned potential and then loosely by DFT, which in a few left the potential's cell as it was.", "A label such as F1 counts that element's sites, in the structure's order.", "The formation energy is relative to hcp Zn, O₂ molecules and F₂ molecules.", "The gap of a halide in r²SCAN is typically 25 to 35% too narrow, by our tests."], "caution": "Some of these results are doubtful; see the notes after them.", "structure": {"origin_choice": 2, "cell": {"a": 6.864, "c": 5.067}, "sites": [["Zn", "8g", 0.25, 0.5067, 0.0523], ["O", "2a", 0.75, 0.25, 0.75], ["F", "4d", 0.25, 0.25, 0.3989], ["F", "8f", 0.5427, 0.4573, 0.25]], "relaxed_in": "r²SCAN", "before_relaxation": {"source": "a guess, made by putting other elements into another crystal's structure, and relaxing or resizing it with learned potentials", "space_group": "P4_2/nmc", "origin_choice": 2, "cell": {"a": 6.87, "c": 5.066}, "sites": [["Zn", "8g", 0.25, 0.5071, 0.0529], ["O", "2a", 0.75, 0.25, 0.75], ["F", "4d", 0.25, 0.25, 0.4038], ["F", "8f", 0.5428, 0.4572, 0.25]]}}, "values": {"formation_energy_eV_per_atom": -2.377, "energy_above_hull_meV_per_atom": 41, "cohesive_energy_eV_per_atom": 3.65, "band_gap_eV": 3.56, "gap_is_direct": false, "least_direct_gap_eV": 3.67, "density_g_per_cm3": 5.45, "volume_Å3_per_atom": 10.85, "magnetic_order": "none", "dimensions_of_bonding": 3, "is_polar": false, "nearest_neighbours_Å": {"Zn–F": 1.93, "Zn–O": 1.95}, "neighbours": {"Zn": "6 F at 1.93 to 2.49 Å and 1 O at 1.95 Å", "O": "4 Zn at 1.95 Å", "F1": "4 Zn (2 at 1.93 and 2 at 2.49 Å, the nearest two 132° apart)", "F2": "4 Zn (2 at 2.11 and 2 at 2.27 Å)"}, "shortest_distances_of_other_pairs_Å": {"Zn–Zn": 3.1}, "lowest_mixture_of_other_formulas": [{"formula": "ZnF2", "space_group": "P4_2/mnm", "share_of_atoms": 0.818, "formation_energy_eV_per_atom": -2.591, "structure_is_from": "the Materials Project"}, {"formula": "ZnO", "space_group": "P6_3mc", "share_of_atoms": 0.182, "formation_energy_eV_per_atom": -1.636, "structure_is_from": "the Materials Project"}], "energy_above_that_mixture_meV_per_atom": 41}, "notes_on_the_results": {"notes": ["Through its 1 O and 6 F, Zn shares edges with 9 Zn, and corners with 3 Zn.", "Learned potentials relaxed some other structures of this formula and put them higher, and DFT didn't calculate them, so one may still be lower. The nearest is in space group P6_3mc, and is estimated to lie about 50 meV per atom higher.", "The relaxed crystal is itself among the listed phases, one built by analogy with a form of Cd₄OF₆.", "No moments survive from a start with parallel spins.", "The band gap is indirect, from M to Γ. The least direct gap lies at Γ."]}, "run_times": {"relaxation_and_ground_state": ["The learned potential PET-MAD, first guess at the structure, which DFT may not use (22 atoms): 14 s on 4 vCPUs (Intel Xeon).", "r²SCAN single point, 2 runs (22 atoms): 14 s (160 k-points) and 34 s (48 k-points, spin-polarised) on 4 vCPUs (AMD EPYC).", "r²SCAN relaxation (22 atoms, 48 k-points, 5 steps): 17 s on 4 vCPUs (AMD EPYC).", "r²SCAN single point with band energies (22 atoms, 48 k-points, bands at 46 k-points): 7 s on 16 vCPUs (AMD EPYC).", "r²SCAN single point with band energies (22 atoms, 48 k-points, bands at 6 k-points): 12 s on 4 vCPUs (AMD EPYC).", "Together these used 7.9 vCPU-minutes."]}}